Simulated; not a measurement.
{"formula": "HfAu2", "space_group": "I4/mmm", "property": "an error bar on a formation energy", "method": {"name": "BEEF-vdW's ensemble, starting from the crystal as relaxed in r²SCAN", "program": "VASP 6.6.1", "settings": {"compare": "elements"}, "run_in": "BEEF-vdW", "as_run": ["Energies in BEEF-vdW, by VASP. Each spread is one standard deviation over its ensemble of functionals, with the structures and densities held.", "The crystal was relaxed again in BEEF-vdW, from its ground state's magnetic order, and its volume grew by 3.7% and it lost its moments."], "by_quantity": ["formation energy: BEEF-vdW, with its ensemble's spread"], "in_general": "The crystal, its elements and competing phases are relaxed in BEEF-vdW, which has an ensemble of variants (Wellendorff et al., 2012). All variants are GGAs with the same dispersion, so their spread misses shared errors. Of our 124 nonmagnetic compounds, 65% had a measured enthalpy within one spread. BEEF-vdW's formation enthalpies averaged 0.18 eV per atom too shallow for insulators, 0.12 for carbides, nitrides and borides, and about right for intermetallics. VASP gives the energies, their parts, forces and stresses, and ASE makes the ensemble's members from the parts. Our own scripts step the structures to their minima, take differences between phases, and work out the members' spread and shares."}, "notes": ["Energies in BEEF-vdW, by VASP. Each spread is one standard deviation over its ensemble of functionals, with the structures and densities held.", "It wasn't set against any competing phase.", "All the ensemble's functionals are GGAs, so its spread leaves out what a U or exact exchange would do to d or f electrons with moments. Our 124 test compounds had no moments."], "values": {"formation_energy_in_BEEF-vdW_in_eV_per_atom": -0.481, "spread_of_the_formation_energy_over_BEEF-vdW's_ensemble_in_eV_per_atom": 0.171}, "structure": {"cell": {"a": 3.553, "c": 8.723}, "sites": [["Hf", "2a", 0, 0, 0], ["Au", "4e", 0, 0, 0.3325]], "relaxed_in": "r²SCAN", "starting_structure": "a calculated one from the Materials Project"}, "notes_on_the_results": {"notes": ["The crystal was relaxed again in BEEF-vdW, from its ground state's magnetic order, and its volume grew by 3.7% and it lost its moments.", "Formation energy: −0.481 eV per atom, with a spread of 0.171, from hcp Hf (space group P6_3/mmc) and fcc Au (space group Fm-3m)."], "on_the_method": {"uncertainty_of_the_calculation": {"formation energy": "0.17 eV per atom"}}}, "run_times": {"this_calculation": ["VASP, BEEF-vdW single point (3 atoms, 75 k-points, spin-polarised, light settings): 19 s on 16 vCPUs (Intel Xeon).", "The learned potential PET-OMat, finite-difference Hessian to precondition DFT's relaxation, 4 runs (3 atoms): 7 to 11 s each on 4 vCPUs (Intel Xeon), summing to 34 s.", "VASP, BEEF-vdW relaxation, 4 runs (3 atoms): from 68 s (400 k-points, 4 steps) to 6.6 min (1,944 k-points, spin-polarised, 3 steps) on 16 vCPUs (Intel Xeon), summing to 16 min.", "VASP, BEEF-vdW single point with its error ensemble, 3 runs: from 13 s (1 atom, 18×18×18 k-mesh) to 77 s (2 atoms, 3,179 k-points) on 16 vCPUs (AMD EPYC), summing to 2.4 min.", "Together these used 5.0 vCPU-hours."]}}